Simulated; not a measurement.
{"film": "Ru", "face": "Ru(0001)", "precursor": "RuO4", "co_reactants": ["SiH(CH3)3"], "about": "A calculated cycle of thermal atomic layer deposition (ALD), in growth on one face of the film itself, so it says nothing of nucleation on another material. Its values are calculated, and use a measurement only where they say so. The precursor and the process may never have been tried, and volatility wasn't calculated. * marks an adsorbed species, (g) a gas and (s) a solid. Formulas show which atoms are joined, and no multiple bonds.", "caveat": "In rev-vdW-DF2's tests of this slab with Cl, CO and an adatom, a finer k-mesh than the energies' moved an energy of adsorption by up to 0.01 eV (0.5%), a wider cell (where the site was the same) by 0.01 eV (0.6%), and more held layers by 0.07 eV (3.3%), where the percentages are of those energies' mean size.", "series": ["Thermal ALD on Ru(0001) with SiH(CH3)3, in which the metal's precursor changes", "Thermal ALD on Ru(0001) from RuO4, in which the co-reactant changes", "Thermal ALD from RuO4 and SiH(CH3)3, in which the film or its face changes"], "conditions": "RuO4 at 10 Pa for 2 s, then SiH(CH3)3 at 100 Pa for 10 s, each followed by 5 s in vacuum.", "method": {"slab": "The slab was cut from the crystal at rev-vdW-DF2's lattice (a = 2.711, c = 4.276 Å), and is 6.4 Å thick, with its lowest 50% of atoms held.", "dft": "Plane-wave PAW DFT in our DFT code. Each adsorbed fragment and each step was calculated alone on a slab about 11 to 14 Å wide. Learned potentials proposed poses and paths, and rev-vdW-DF2 gave the structures and the adsorbates' harmonic vibrations. r²SCAN+rVV10, optB88-vdW and RPBE are single points on those. optB88-vdW is close kin to rev-vdW-DF2, so their agreement shows little. RPBE has no dispersion, and can leave a molecule unbound on those structures, which acts as a false barrier to its landing, so its kinetics means little for bulky precursors.", "network": "The steps were listed by rule: the loss of each ligand, the scissions of small fragments, chosen transfers of H and of ligands, and the ways to volatile products. A step outside that list may be faster. A metal complex or silane that any of our cycles doses is taken only in the pose in which it lands, even where a step makes it on the face. Some have a form that is lower by 0.2 to about 2 eV, so such a step can be far too slow. No step here joins C* to C2*, which can matter. ", "rates": "Harmonic transition-state theory, on the adsorbates' own modes less a saddle's lowest, with those under 50 cm⁻¹ raised to that, and ideal gases with their full entropy. There's no tunnelling, and equivalent paths count once. Diffusion and a molecule's landing in its adsorbed state are assumed to have no barrier. An atom joins or leaves a solid, with no barrier, as a bare adatom. On a flat face a lone one usually lies well above the solid, so the last ligand may leave more easily at a real step or island. A metal atom can also do so with one of the face's O, as at a kink, and in a further run with one halogen. Either can give etching, which may or may not be real. Where DFT's layers of a compound film's own elements, or of Al or Zn, gather into islands, atoms also pass straight between those and the solids, which can speed etching as well as growth, though a step's values are a lone adatom's. Other atoms first have to leave theirs.", "simulation": "Our own mean-field rate equations, with 15 sites a nm² and nothing fitted to measurements, ran from the clean face for up to 100 cycles. Residues can go on building up for thousands, so even a growth that isn't marked as still changing may later fall, or stop. By-products never return, one with a metal, Si or B but no C or H leaves no faster than its vapour pressure in that functional allows (where it isn't also a reactant, and the calculated solids and 100 Pa of O2 can make it up; RPBE's is often many powers of ten above the others', and can give false etching), and the face keeps its structure. In a cycle, residues stay on top and block the face, and a solid that their chemical potentials favour is only noted. The precursor was also run by itself, on the steps that all its cycles on this face share, and once more with its metal's carbides, nitrides, oxides and phosphides free to grow and one atomic layer of the film within reach. Any carbon of its own can also become graphite, with no barrier, in a third such run, and in no other. In those three its own O, and its N except on a nitride, are crowded as its other fragments are. No other solid has a surface of its own, so the model can miss the growth of an oxide that ends a real window. The cycles ended sooner only where they repeated exactly, or were very slow to integrate. Any others are marked as still changing if their deposit varied by over 5% plus 0.005 atoms a nm² in the last 30, unless they swing. A swing's mean can depend on the time steps. Si or B that nothing takes up stays adsorbed, so its dose limits itself by assumption. Bare foreign adatoms that are under 1e-20 a site name no solid, unless the face also holds islands of them, or bare carbon chains.", "crowding": "A fragment's binding weakens as in DFT's layers of it, or of one with the same two or more atoms other than H, and steeply beyond the densest, which a small cell can make too sharp for a large ligand. Any other, and NH3, is raised by the layer's spreading pressure times its van der Waals footprint, and if it's volatile by at most its binding. Any attraction in DFT's layers is left out, unless single atoms gather into islands. A gas with a calculated vapour pressure counts as volatile above 1e-4 Pa, a sharp switch that can itself start or stop the growth. Only this cycle's own layers lend their curves, so another cycle on this face may crowd the same fragment differently. A molecule that may lie on top of the layer takes almost no room, so one that evaporates slowly can pile up past a layer. A metal complex's saddle is raised as its reactants are, and any other by the mean of its two sides. There are no hydrogen bonds between unlike species, so NH3 and H2O are hindered too much. In 5678 of our rev-vdW-DF2 calculations of a fragment or a saddle in a layer of another, made after this rule was chosen, the mean rise was 0.52 eV, and 0.80 eV by this rule, whose mean error was 0.50 eV (77% of the rises' mean size). 40% of those layers were of O, CO, Cl or F, and 75% on pure metals. A full layer can jam, since a step's products need their whole size in it, which can give a false lack of growth. Growth can be very sensitive to those sizes: making one residue 7% smaller cut one cycle's a hundredfold, and giving fragments that differ only in H their own sizes, in place of one, moved some onsets by over 200 K, in several functionals alike. The model also assumes that H crowds only H, that bare metal atoms crowd only each other, that a co-reactant's own O, N, halogen, Si, B, Al or Zn species crowd only each other (but for O beside a halide or oxide precursor), and that all the rest crowd each other. In DFT's layers those groups do crowd each other. The assumption stands in for a real layer's defects and for reactions on top of it, so the groups' amounts can add up to more than a real face holds. One further run has a single group."}, "checks_against_measurements": ["This model missed our pass mark against published processes (70% of each outcome right, and temperatures within 50 K, better than guessing their median and 75% in order). So did an earlier version, whose cases guided its changes. It ran at its own doses, on flat faces, and is fitted to no case, but wasn't built blind to any. Growth counted, self-limited or not, at any temperature that the paper tried, unless one foreign solid stayed favoured. The figures are rev-vdW-DF2's. Its new cases are too few for a pass. Of 6 processes that grew the metal, it grew it in 3, but all of those are just old cases with one more dose. In 6 that grew an oxide or a nitride, it grew no metal, but nothing else either. For 7 precursors, its temperatures of decomposition were a mean 219 K from the published ones (42% of the absolute temperature; +162 K with its sign), or 120 K (23%; +40 K) if their carbon can become graphite, against 85 K for guessing their median. Many of the published ones are only upper bounds, and one is disputed. On the old cases, which are no test of the changes, it grew the metal in 19 of the 24 that did (RPBE in 4, and rev-vdW-DF2 in 2 if every adsorbate crowds every other), and wrongly in 3 of the 11 that didn't. It was off by 78 K (16%; +58 K) in 18 lowest reported temperatures of growth, against 47 K for guessing, and by 267 K (50%; +255 K) in 8 of decomposition, or 126 K (24%; +37 K) with graphite, against 86 K. Temperatures outside 50 to 650 °C count as those ends, and without graphite 9 of the 15 precursors didn't decompose below 650 °C. Most of the processes that grew the metal burn the ligands of Ru, Rh or Ir, and none confirms the model's growth from a chloride, or of a silicide or an aluminide.", "Against the tabulated enthalpies of 26 whole reactions of 12 precursors (halides, carbonyls and RuO₄), for each molecule of precursor, the mean absolute error was 1.57 eV (47% of the mean size) in rev-vdW-DF2, 1.59 (47%) in r²SCAN+rVV10, 1.94 (57%) in optB88-vdW and 1.76 (52%) in RPBE. Every one was too far uphill in every method, so the methods' spread doesn't show this error. VASP repeated three of them in all but RPBE, and was a further 0.05 to 0.36 eV uphill (2% to 13% of the error). In rev-vdW-DF2, 93 differences between them of over 0.3 eV (5.1 on average) were 15% off, and 95% had the right sign. So rev-vdW-DF2 missed our pass mark (0.5 eV and 15%). For 3 that burn two precursors' ligands, the mean absolute error was 5.53 eV (8.9% of the mean size) in rev-vdW-DF2, 4.46 (7.1%) in r²SCAN+rVV10, 5.67 (9.1%) in optB88-vdW and 4.88 (7.8%) in RPBE. So rev-vdW-DF2 missed our pass mark (the same).", "Against 15 barriers of small molecules on Ru, Rh, Ir and NiAl, derived from measurements (three are those of functionals that match molecular beams, one of them RPBE), the mean absolute error was 0.41 eV (46% of the mean size) in rev-vdW-DF2, 0.50 (55%) in r²SCAN+rVV10, 0.35 (39%) in optB88-vdW and 0.16 (18%) in RPBE. On average rev-vdW-DF2 put the 7 from the gas 0.56 eV (77%) too low, the 5 splittings on the surface 0.29 eV (31%) too low and the 3 recombinations 0.28 eV (22%) too high. In rev-vdW-DF2, 29 differences between them of over 0.2 eV (0.87 on average) were 58% off, and 86% had the right sign. So rev-vdW-DF2 missed our pass mark (0.2 eV and 25%, with differences under 50% off and 85% right in sign). RPBE met it. Trends between faces are barely tested. No measured case had a halogen, a precursor or a large ligand, or was on Mo or a silicide.", "Against 9 binding energies of H, O and small molecules on Ru, Rh and Ir, derived from measurements, the mean absolute error was 0.33 eV (29% of the mean size) in rev-vdW-DF2, 0.49 (43%) in r²SCAN+rVV10, 0.33 (29%) in optB88-vdW and 0.29 (25%) in RPBE. In rev-vdW-DF2, all of them were too strong. RPBE's error is mostly that of NH₃ and two alkanes, which it binds too weakly or not at all. In rev-vdW-DF2, 7 differences between them of over 0.2 eV (0.61 on average) were 25% off, and 100% had the right sign. So rev-vdW-DF2 missed our pass mark (0.2 eV and 25%, with differences under 50% off and 85% right in sign). Trends between faces are barely tested. No measured case had a halogen, a precursor or a large ligand, or was on Mo or a compound."], "this_network": {"fragments": 66, "steps": {"with a saddle": 111, "with no saddle on their lowest proposed path": 6, "with an estimated top": 4, "dropped, since a fragment of theirs falls apart by itself": 2}, "layers": 13}, "how_steps_are_given": "Each functional's list is the reaction energy and the barrier (electronic, in eV), and log10 of the rate constant per second at 200, 300 and 400 °C. All are for the bare face, and count from reactants that lie apart, so crowding changes them. A rate is the constant times each reactant's coverage, and a landing's is for one site at its dose's pressure. The bonds and the prefactor are rev-vdW-DF2's, and the prefactor goes with the electronic barrier at 300 °C. The lists of fastest steps rank only scissions, chosen transfers and desorption, and not additions or most other reverse steps, which may be faster.", "cycle": {"simulation": "rev-vdW-DF2's at 575 °C", "outcome": "self-limited growth, with solid SiO2 favoured", "its mean cycle's balance for each Ru atom, to two figures, without traces but with side reactions, which an endless supply of gas can make huge": "60 RuO4(g) + 1.1 SiH(CH3)3(g) → Ru(s) + 59 RuO3(g) + 0.097 CO2(g) + 1.1 SiO(g) + 3.1 CO(g) + 5.4 H2(g) + 29 O2(g)", "doubt": "For its gases to leave at 575 °C, the model's crowding has to weaken their binding: RuO3's by at least 1.6 eV. On a real face they may stay, or react in another way.", "route": "One closed route along that cycle's net flows, for one unit of Ru. Others run beside it, so its net reaction needn't be the balance. By rev-vdW-DF2's free energies, about 1e-3 Pa of each by-product would stop it, and the model lets none build up. On balance this route takes up no SiH(CH3)3.", "net": {"reaction": "RuO4(g) → Ru(s) + 2 O2(g)", "electronic energy, and free energy at 200, 300 and 400 °C with each gas at 1 bar, in eV": {"rev-vdW-DF2": [3.29, 2.51, 2.35, 2.2], "r²SCAN+rVV10": [2.75, 1.97, 1.81, 1.65], "optB88-vdW": [3.45, 2.67, 2.51, 2.35], "RPBE": [3.46, 2.68, 2.52, 2.37]}, "agreement": "The functionals agree on the sign at 300 °C, where they differ by up to 0.71 eV, or 31% of its mean size.", "by_other_methods": {"about": "Enthalpy at 298 K, partly from measurement. The gases and the solid's free atoms are in each method, in Gaussians, with rev-vdW-DF2's vibrations. The atoms condense by their elements' measured enthalpies of sublimation (CRC Handbook, 2000), and a compound forms from its elements in rev-vdW-DF2. It has no spin–orbit coupling, whose lowering of a heavy atom would put deposition further downhill. No rate or simulation uses it. Against the tabulated enthalpies of 12 reductions of gaseous halides and oxides by H₂, the mean absolute error was 0.46 eV (20% of the mean size) in ωB97M-V, 0.55 (23%) in ωB97M(2) and 0.35 (15%) in CCSD(T). So ωB97M-V missed our pass mark (0.5 eV and 15%). On the 26 reactions by which the slabs' methods were checked, the mean absolute error was 0.72 eV (21% of the mean size) in ωB97M-V, 0.85 (25%) in ωB97M(2) and 0.32 (9.4%) in CCSD(T). On the 3 that burn ligands, the mean absolute error was 1.68 eV (2.7% of the mean size) in ωB97M-V, 1.68 (2.7%) in ωB97M(2) and 0.32 (2.1%) in CCSD(T) (on the 1 that gave a value). No scored case had Rh or Ir.", "enthalpy_at_25_°C_eV": {"CCSD(T)": 2.09, "ωB97M-V": 0.17, "ωB97M(2)": 2.53}}}, "doses": [{"dose": "RuO4", "sum": "RuO4(g) → Ru(s) + 2 O2(g)", "steps": [{"step": "RuO4(g) → RuO4*", "rev-vdW-DF2": [-4.7, 0.0, 3.8, 3.8, 3.7], "r²SCAN+rVV10": [-5.44, 0.0, 3.8, 3.8, 3.7], "optB88-vdW": [-4.7, 0.0, 3.8, 3.8, 3.7], "RPBE": [-2.85, 0.0, 3.8, 3.8, 3.7]}, {"step": "RuO4* → RuO3* + O*, with no saddle by assumption", "note": "Many starts of RuO4* fell apart as they relaxed on the learned potential PET-MAD, so the simulation lets it split and rejoin with no saddle, beside any path that has one. DFT didn't test that.", "reaction_energy_eV": {"rev-vdW-DF2": -1.22, "r²SCAN+rVV10": -1.35, "optB88-vdW": -1.2, "RPBE": -1.35}}, {"step": "RuO3* → RuO2* + O*", "rev-vdW-DF2": [-0.76, 0.35, 9.2, 9.8, 10.3], "r²SCAN+rVV10": [-0.84, 0.37, 9.0, 9.7, 10.1], "optB88-vdW": [-0.76, 0.34, 9.2, 9.9, 10.3], "RPBE": [-0.4, 0.48, 7.8, 8.7, 9.3], "bonds_at_the_saddle": "Ru–O 2.14 Å", "log10_prefactor": 12.9}, {"step": "RuO2* → RuO* + O*", "rev-vdW-DF2": [-0.41, 0.2, 10.8, 11.2, 11.4], "r²SCAN+rVV10": [-0.41, 0.19, 10.9, 11.3, 11.5], "optB88-vdW": [-0.41, 0.2, 10.8, 11.2, 11.5], "RPBE": [-0.72, 0.21, 10.7, 11.1, 11.4], "bonds_at_the_saddle": "Ru–O 2.40 Å", "log10_prefactor": 13.0}, {"step": "RuO* → Ru(s) + O*, as at a kink, with no saddle by assumption", "reaction_energy_eV": {"rev-vdW-DF2": -1.85, "r²SCAN+rVV10": -2.03, "optB88-vdW": -1.77, "RPBE": -1.39}}, {"step": "2 O* → O2*, with no saddle by assumption", "times": "2", "note": "Many starts of O2* fell apart as they relaxed on the learned potential PET-MAD, so the simulation lets it split and rejoin with no saddle, beside any path that has one. DFT didn't test that.", "reaction_energy_eV": {"rev-vdW-DF2": 5.12, "r²SCAN+rVV10": 5.59, "optB88-vdW": 5.11, "RPBE": 4.73}}, {"step": "O2* → O2(g)", "times": "2", "rev-vdW-DF2": [1.0, 1.0, 5.8, 7.5, 8.7], "r²SCAN+rVV10": [0.82, 0.82, 7.7, 9.1, 10.1], "optB88-vdW": [1.02, 1.02, 5.5, 7.3, 8.5], "RPBE": [0.36, 0.36, 12.6, 13.1, 13.1], "log10_prefactor": 16.3}]}]}, "competing_reactions": {"fastest_steps_of_each_reactant_and_ligand": {"RuO4*": [{"step": "RuO4* → RuO3* + O*, with no saddle by assumption", "values": "as above"}, {"step": "RuO4* → RuO3* + O*", "note": "In DFT further bonds parted beyond its top.", "rev-vdW-DF2": [-1.22, 0.13, 10.3, 10.6, 10.7], "r²SCAN+rVV10": [-1.35, 0.08, 10.8, 11.0, 11.1], "optB88-vdW": [-1.2, 0.14, 10.1, 10.4, 10.6], "RPBE": [-1.35, 0.22, 9.3, 9.7, 10.0], "bonds_at_the_saddle": "Ru–O 2.11 Å", "log10_prefactor": 11.7}, {"step": "RuO4* → RuO4(g)", "rev-vdW-DF2": [4.7, 4.7, -33.4, -24.8, -18.8], "r²SCAN+rVV10": [5.44, 5.44, -41.3, -31.3, -24.3], "optB88-vdW": [4.7, 4.7, -33.4, -24.8, -18.8], "RPBE": [2.85, 2.85, -13.8, -8.6, -5.0], "log10_prefactor": 16.5}], "SiH(CH3)3*": [{"step": "SiH(CH3)3* → Si(CH3)3* + H*, with no saddle by assumption", "note": "Many starts of SiH(CH3)3* fell apart as they relaxed on the learned potential PET-MAD, so the simulation lets it split and rejoin with no saddle, beside any path that has one. DFT didn't test that.", "reaction_energy_eV": {"rev-vdW-DF2": -1.41, "r²SCAN+rVV10": -1.64, "optB88-vdW": -1.14, "RPBE": -0.78}}, {"step": "SiH(CH3)3* → SiH(CH3)3(g)", "rev-vdW-DF2": [0.42, 0.42, 11.2, 11.8, 12.3], "r²SCAN+rVV10": [0.57, 0.57, 9.6, 10.5, 11.1], "optB88-vdW": [0.51, 0.51, 10.3, 11.1, 11.6], "RPBE": [-0.35, 0.0, 13.0, 13.1, 13.1], "log10_prefactor": 15.6}, {"step": "SiH(CH3)3* → Si(CH3)3* + H*", "rev-vdW-DF2": [-1.41, 0.14, 11.4, 11.7, 11.9], "r²SCAN+rVV10": [-1.64, 0.17, 11.1, 11.4, 11.7], "optB88-vdW": [-1.14, 0.13, 11.6, 11.8, 12.0], "RPBE": [-0.78, 0.0, 12.9, 12.9, 12.9], "bonds_at_the_saddle": "Si–H 1.50 Å", "log10_prefactor": 12.9}]}, "the_precursor_alone": {"about": "One dose and purge of the precursor on the clean face at 400 °C, in rev-vdW-DF2's simulation.", "gases_given_off_less_taken_up_per_nm2": {"RuO4(g)": -3.5, "RuO3(g)": 0.018}, "left_on_each_nm2": {"O*": 14}, "one_of_its_routes": "RuO4(g) → Ru(s) + 4 O*", "steps": [{"step": "RuO4(g) → RuO4*", "values": "as above"}, {"step": "RuO4* → RuO3* + O*, with no saddle by assumption", "values": "as above"}, {"step": "RuO3* → RuO2* + O*", "values": "as above"}, {"step": "RuO2* → RuO* + O*", "values": "as above"}, {"step": "RuO* → Ru(s) + O*, as at a kink, with no saddle by assumption", "values": "as above"}]}, "by_thermodynamics": {"about": "Each reactant's most favourable overall reaction by itself or with the film, whatever its rate, among the calculated solids and this network's gases, by rev-vdW-DF2's free energy at 300 °C.", "RuO4": {"reaction": "Ru(s) + RuO4(g) → 2 RuO2(s)", "electronic energy, and free energy at 200, 300 and 400 °C with each gas at 1 bar, in eV": {"rev-vdW-DF2": [-3.74, -2.61, -2.39, -2.17], "r²SCAN+rVV10": [-4.71, -3.58, -3.36, -3.14], "optB88-vdW": [-4.13, -3.0, -2.77, -2.55], "RPBE": [-1.54, -0.41, -0.18, 0.04]}, "agreement": "The functionals agree on the sign at 300 °C, where they differ by up to 3.18 eV, or 146% of its mean size."}, "SiH(CH3)3": {"reaction": "Ru(s) + SiH(CH3)3(g) → RuSi(s) + 1/2 C(s) + 5/2 CH4(g)", "electronic energy, and free energy at 200, 300 and 400 °C with each gas at 1 bar, in eV": {"rev-vdW-DF2": [-1.58, -2.31, -2.47, -2.61], "r²SCAN+rVV10": [-1.66, -2.39, -2.54, -2.69], "optB88-vdW": [-1.34, -2.07, -2.23, -2.37], "RPBE": [-1.55, -2.28, -2.44, -2.58]}, "agreement": "The functionals agree on the sign at 300 °C, where they differ by up to 0.31 eV, or 13% of its mean size."}}, "decomposition_in_the_gas": {"method": "Single points in Gaussian bases in our DFT code, on PBE0-D3(BJ) structures, for the single steps that a search with the learned potential OrbMol-v2 found likeliest. Saddles have transition-state theory's rates, and bonds that break without one a ceiling, from rejoining at every collision. The rates are for 10 Pa of the vapour in 100 Pa of N2, and are forward ones alone, so less is lost where the products rejoin. Surfaces, chains and routes of several steps aren't counted, and can be far faster. Against 5 measured rates of silanes' and aluminium alkyls' eliminations at high pressure, the rates were off by a mean factor of 18.1 in ωB97M-V, 19.8 in PBE0-D3(BJ) and 86.0 in r²SCAN-D4. As free-energy barriers, in ωB97M-V, 8 differences between them of over 0.2 eV (0.68 on average) were 29% off, and 100% had the right sign. So ωB97M-V missed our pass mark (tenfold, with differences under 50% off and 85% right in sign). No transition metal's rate was checked, nor the slowing at low pressure. These rates aren't in the simulation.", "RuO4": {"fastest_at_400_°C": "RuO4 → RuO3 + O", "doubts": ["Some of these results are doubtful; see the notes after them."], "log10 of a ceiling on the calculated channels' forward rate per second at 200, 300 and 400 °C": {"ωB97M-V": [-20.2, -14.3, -10.3], "PBE0-D3(BJ)": [-25.2, -18.4, -13.7], "r²SCAN-D4": [-33.4, -25.1, -19.3], "ωB97M(2)": [-27.5, -20.3, -15.3], "CCSD(T)": [-25.0, -18.2, -13.6]}, "notes_on_the_results": {"doubts": ["The total lacks RuO4 → RuO2 + O2, which has no rate but may be faster."]}}, "SiH(CH3)3": {"fastest_at_400_°C": "SiH(CH3)3 → Si(CH3)2 + CH4", "log10 of the calculated channels' forward rate per second at 200, 300 and 400 °C": {"ωB97M-V": [-21.5, -15.3, -10.8], "PBE0-D3(BJ)": [-20.0, -14.0, -9.5], "r²SCAN-D4": [-19.3, -13.0, -8.4], "ωB97M(2)": [-22.0, -15.7, -11.0], "CCSD(T)": [-21.1, -14.9, -10.3]}}}}, "simulated_growth": {"about": "Simulated every 25 °C. Growth is the metal's atoms a nm² in the last cycle, and counts from 0.15. It's unlimited, as in chemical vapour deposition, if it's over 30 or if a dose of the precursor by itself still deposits over a quarter as much after 200 to 1,900 s of it, on the shared steps, which lack any traps or routes that this cycle's add. That deposit may then still be changing, by tenfold or more. What one reactant deposits otherwise is named at about that share, and etching is a net loss of the metal. Such rates assume an endless supply of gas. Self-limited growth needn't be saturated, since the cycle may clear the residues that stop a reactant by itself. A window is where growth is self-limited, the metal's share of the deposit is within 9 at.% of the film's, the precursor doesn't go on depositing with its residues, and no foreign solid is named. One is named only if it's favoured at the end of every dose (in unlimited growth, of the precursor's), among the elements and the incomplete set of compounds, nearly all binary, that were calculated. The face also has to hold over one atom a nm² of each of its foreign elements, even if only in whole ligands, so a solid may be favoured within a window too. Of several, the one that gains most for each of its atoms is named, though another may be more stable. Where the cycles swing, and no solid passes that test in all of them, one that passes it in over half of them is named. All four functionals put every checked deposition from a halide, a carbonyl or RuO4 too far uphill, by about half of its enthalpy's mean size, so a lack of growth, or etching, may be false even where they agree.", "doubt": "RuO3 or SiO leaves as fast as its vapour pressure in the model allows at 425 to 650 °C in rev-vdW-DF2; 625 to 650 °C in r²SCAN+rVV10; 450 to 650 °C in optB88-vdW; 425 to 550 °C in RPBE. That rate is an upper bound, and the pressure can be several powers of ten off, so any etching, onset or end of growth there is unsure. Up to 400 °C the film is etched as RuO3 in only some functionals (375 to 400 °C in RPBE), so that may be their error. At 375 °C that gas's vapour pressure is about 1e-7 Pa in rev-vdW-DF2, 1e-12 Pa in r²SCAN+rVV10, 1e-7 Pa in optB88-vdW and 1e4 Pa in RPBE.", "rev-vdW-DF2": {"outcomes": {"50 to 125 °C": "no growth of Ru, with solid C favoured", "150 to 550 °C": "no growth of Ru, with solid SiO2 favoured", "575 °C": "self-limited growth, with solid SiO2 favoured", "600 to 650 °C": "self-limited growth, with solid RuSi favoured"}, "°C": [100, 150, 200, 250, 300, 350, 400], "Ru in a cycle": [0, 0, 0, 0, 0, 0, 0], "Ru from the precursor alone": [0.013, 0, 0, 0, 0, 0, 0], "where_the_layer_swings_from_cycle_to_cycle_so_that_the_last_ones'_mean_is_given": "550 to 600 °C", "at_400_°C_where_the_cycles_give_no_growth": {"left_on_each_nm2": {"O*": 15, "Si*": 9.9, "SiO*": 1.2, "SiOH*": 0.91}}}, "r²SCAN+rVV10": {"outcomes": {"50 to 150 °C": "no growth of Ru, with solid C favoured", "175 to 525 °C": "no growth of Ru, with solid SiO2 favoured", "550 to 650 °C": "unlimited growth, with solid SiO2 favoured; the precursor by itself deposits more if its residues can form RuO2"}, "°C": [100, 150, 200, 250, 300, 350, 400], "Ru in a cycle": [0, 0, 0, 0, 0, 0, 0], "Ru from the precursor alone": [0, 0.0074, 0.016, 0.0093, 0, 0, 0], "still_changing_in_the_last_cycle": "275 °C", "at_400_°C_where_the_cycles_give_no_growth": {"left_on_each_nm2": {"O*": 16, "Si*": 6.1, "SiOH*": 3.3, "SiO*": 0.58}, "most_limiting_step": "None was found within a few cycles, but making O2* → O2(g) ten times faster both ways helps later. Over the last 20 of 200 more cycles the mean growth is 0.00044 with that haste, and 0.00027 without. No other step was followed so long."}}, "optB88-vdW": {"outcomes": {"50 to 125 °C": "no growth of Ru, with solid C favoured", "150 to 550 °C": "no growth of Ru, with solid SiO2 favoured", "575 to 600 °C": "self-limited growth, with solid SiO2 favoured", "625 °C": "self-limited growth, with solid RuSi favoured", "650 °C": "self-limited growth, with solid Ru2Si3 favoured"}, "°C": [100, 150, 200, 250, 300, 350, 400], "Ru in a cycle": [0.0071, 0, 0, 0, 0, 0, 0], "Ru from the precursor alone": [0.0052, 0, 0, 0, 0, 0, 0], "still_changing_in_the_last_cycle": "100 and 225 °C", "where_the_layer_swings_from_cycle_to_cycle_so_that_the_last_ones'_mean_is_given": "550 and 600 to 625 °C", "at_400_°C_where_the_cycles_give_no_growth": {"left_on_each_nm2": {"O*": 14, "Si*": 9.5, "SiOH*": 1.0, "SiO*": 0.94}, "most_limiting_step": "None was found within a few cycles, but making O2* → O2(g) ten times faster both ways helps later. Over the last 20 of 200 more cycles the mean growth is 0.00038 with that haste, and 3.3e-05 without. No other step was followed so long."}}, "RPBE": {"outcomes": {"50 to 250 °C": "no growth of Ru, with solid C favoured", "275 to 325 °C": "no growth of Ru, with solid SiO2 favoured", "350 to 450 °C": "etching, with solid SiO2 favoured", "475 to 500 °C": "etching, with solid RuSi favoured", "525 to 650 °C": "etching"}, "°C": [100, 150, 200, 250, 300, 350, 400], "Ru in a cycle": [0, 0, 0, 0, 0, -0.85, -1.5], "Ru from the precursor alone": [0, 0, 0, 0, 0, -0.19, -1.5], "at_325_°C_where_the_cycles_give_no_growth": {"left_on_each_nm2": {"O*": 13, "SiO*": 4.6, "Si*": 1.1, "SiOH*": 0.98}}}, "rev-vdW-DF2, if every adsorbate crowds every other": {"50 to 500 °C": "no growth of Ru, with solid RuO2 favoured", "525 to 625 °C": "no growth of Ru", "650 °C": "etching"}}, "one_simulated_cycle": {"about": "The mean of the last 36 of the 100 cycles, which swing, of rev-vdW-DF2's simulation at 575 °C, on each nm². Only the largest amounts are given.", "doses": [{"dose": "RuO4", "gases_given_off_less_taken_up": {"RuO4(g)": -26, "RuO3(g)": 25, "O2(g)": 12, "CO(g)": 0.3, "SiO(g)": 0.15, "CO2(g)": 0.013}, "left_after_its_purge": {"O*": 13, "Si*": 5.9, "SiO*": 3.4}}, {"dose": "SiH(CH3)3", "gases_given_off_less_taken_up": {"H2(g)": 2.3, "CO(g)": 1.0, "SiH(CH3)3(g)": -0.46, "SiO(g)": 0.31, "CO2(g)": 0.028, "RuO4(g)": 0.018, "H2O(g)": 0.011}, "left_after_its_purge": {"O*": 12, "Si*": 6.2, "SiO*": 3.2, "C*": 0.18, "C2*": 0.068}}]}, "simulated_window_up_to_400_°C": {"rev-vdW-DF2": "none", "r²SCAN+rVV10": "none", "optB88-vdW": "none", "RPBE": "none", "agreement": "No functional has one.", "rev-vdW-DF2, if every adsorbate crowds every other": "none"}}